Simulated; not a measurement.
{"formula": "VSi2O6", "space_group": "Pbca", "property": "magnetic ground state among collinear orders", "method": {"name": "r²SCAN+U (U = 1 eV on V)", "program": "dft", "known_error": "On oxides and halides with a U in our tests, it told rightly whether a magnet has a net moment or is an antiferromagnet in 158 of 184, missed measured ordered moments by 0.3 μB on average, and gave an order to 10 of 11 that really have none. Its competing phases and elements may have used any of our builds. Put on one zero, their energies agreed within 0.13 meV per atom in nine of ten, but about one magnetic run in fifty ended in another state."}, "notes": ["The moments are spins alone, and a site's is that within a sphere whose radius is about 0.4 of its atom's shortest bond.", "A U can give moments to a compound with one d electron that really has none, as it does the metal SrVO₃, and VO₂, whose ions really pair."], "caution": "Some of these results are doubtful; see the notes after them.", "values": {"magnetic_order": "ferromagnetic", "kind_of_order_is_decided_in_this_method": true, "net_moment_μB_per_formula_unit": 1.0, "magnetisation_T": 0.11, "site_moments_μB": {"V": 0.78}, "list_of_orders": [{"order": "parallel spins", "energy_meV_per_magnetic_atom": 0}, {"order": "spins opposed in none of the V–V pairs at 3.18 Å, 1/3 at 5.28 Å and none at 5.75 Å", "energy_meV_per_magnetic_atom": 0.5}, {"order": "spins opposed in none of the V–V pairs at 3.18 Å, 1/6 at 5.28 Å and half at 5.75 Å", "energy_meV_per_magnetic_atom": 0.6}, {"order": "spins opposed in none of the V–V pairs at 3.18 Å, none at 5.28 Å and all at 5.75 Å", "energy_meV_per_magnetic_atom": 0.6}, {"order": "spins opposed in all of the V–V pairs at 3.18 Å, none at 5.28 Å and none at 5.75 Å", "energy_meV_per_magnetic_atom": 4.0}]}, "structure": {"cell": {"a": 5.276, "b": 17.755, "c": 8.67}, "sites": [["V", "8c", 0.1183, 0.1254, 0.1475], ["Si", "8c", 0.0534, 0.7241, 0.6632], ["Si", "8c", 0.2109, 0.0244, 0.8342], ["O", "8c", 0.0128, 0.6938, 0.4906], ["O", "8c", 0.0435, 0.5552, 0.7456], ["O", "8c", 0.0693, 0.6825, 0.1796], ["O", "8c", 0.1821, 0.1952, 0.7343], ["O", "8c", 0.2071, 0.5677, 0.3211], ["O", "8c", 0.2195, 0.0569, 0.0095]], "relaxed_in": "r²SCAN+U (U = 1 eV on V)", "starting_structure": "a calculated one from the Alexandria database"}, "ground_state": {"method": "r²SCAN+U", "program": "dft", "energy_above_hull_meV_per_atom": 68}, "notes_on_the_results": {"notes": ["By their coarse meshes of k-points, the list's energies can be several meV off.", "Another structure of this formula, one from the Materials Project in space group P-1, lies 8 meV per atom below the crystal.", "This is the lowest state found from 32 collinear starts. The list's distances and energies, per V, are from rougher runs with fewer k-points, on the structure relaxed from parallel spins. With the full k-points, and relaxed only where that promised a gain, the best other state lies 0.5 meV per V higher. The list leaves out further states, from +1.1 up.", "The electrons with a U may settle in several states, and this is the lowest that a search found in this cell."]}}